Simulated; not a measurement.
{"material": "Pmc2₁ AlGaN₂(010) on Fm-3m ZrN(100)", "what": "A dielectric film's permittivity, and the inverse capacitance of its ideal interface, calculated in r²SCAN+rVV10", "check_against_measurements": "The interface capacitance from this method failed its check against measurements, so it is only an ideal, abrupt interface's and shouldn't be taken for a real device's. On six measured capacitors it did worse than guessing, being about 60 m²/F too low for two of amorphous Al₂O₃, for which sapphire stood in, and from 7 too low to 9 too high for the others. The permittivities were far better than guessing, but also missed the bars that were set beforehand: the static one through a few crystals with soft modes, and the electronic one narrowly.", "cell": {"method": "Both lattices are from r²SCAN+rVV10 in VASP, and the electrode is strained to fit the film. This is the pair's smallest fit, whose faces needn't be those that would grow. The learned potential PET-MAD, with D3's dispersion, relaxed 32 placings and chose the endings and how the two lie. r²SCAN+rVV10 in our DFT code then relaxed the stack to 0.01 eV/Å, within any symmetry that it nearly had, and with the electrode's last 3 Å held where that potential left it. The DFT runs have no spin. It wasn't searched for unstable modes, and nothing tests whether the two would react.", "film": {"bulk_lattice_lengths_A": [3.141, 5.435, 5.088], "atoms": 64, "thickness_between_outer_atoms_A": 19.9, "plane_at_the_interface_before_relaxing": "2 N and 2 Ga"}, "electrode": {"bulk_lattice_lengths_A": [4.58, 4.58, 4.58], "atoms": 30, "thickness_between_outer_atoms_A": 9.5, "plane_at_the_interface_before_relaxing": "3 Zr and 3 N", "strain_in_the_plane": "+4.7% and −3.0%"}, "shortest_distance_across": "2.24 Å, from the electrode's Zr to the film's N"}, "warnings": ["The film is one ordered cell that stands in for an alloy, and its face is named on that cell's axes."], "definitions": "The permittivity is along the film's normal. For a film of thickness t, 1/C per area is t/(ε ε₀) plus this one interface's inverse capacitance, and a capacitor's other interface adds its own. t counts from where the film would begin if all its atoms had the density of its middle, and each Å by which that plane is moved into the film adds 11.29/ε m²/F. A negative value only means that the film acts thinner than t. The added oxide thickness is the same quantity in Å of SiO₂. The electrode's imperfect screening is included. A small part of that, the Fermi level's rise within its bands, was worked out from its levels outside the program. Here t counts from 1.30 Å above the electrode's highest atom. Our DFT code's own output counts t from the input's dielectric_boundary, midway between the two sides, and lacks that small part, so it prints another value.", "with_relaxed_ions": {"method": "r²SCAN+rVV10, on 8×3 k-points with 0.15 eV of Gaussian smearing. A charged sheet over the film draws in 3×10¹² electrons per cm², and the values come from a straight line through the potential's change in the film. The ions relax in its field, at 0 K, with the film free along its normal and in shear but clamped in its plane. Constant forces cancel those that the first relaxation left.", "program": "Our DFT code (PAW, 500 eV)", "known_error": "The permittivity was a median of 4% from measurements at room temperature, on 39 crystals, but four of the five measured above 30 came out 18 to 110% too high. The inverse capacitance failed its check, and in trials on about 40 stacks a thicker film, a tighter relaxation or an electrode's finer k-mesh moved it by up to 0.8 m²/F, but for one that then fell into another structure.", "warnings": ["Some of these results are doubtful; see the notes after them."], "errors_from_the_lines_bend_and_any_leak_alone": {"permittivity": 0.2, "inverse_capacitance_m2_per_F": 0.3}, "static_permittivity": 8.77, "inverse_interface_capacitance_m2_per_F": -1.5, "added_oxide_thickness_A": -0.5, "notes_on_the_results": {"warnings": ["The gate stack's results may be inaccurate because the permittivity varies by 1.8% near the middle of the film. Use a thicker film of one material."]}}, "with_frozen_ions": {"method": "r²SCAN+rVV10, on 8×3 k-points with 0.15 eV of Gaussian smearing. A charged sheet over the film draws in 3×10¹² electrons per cm², and the values come from a straight line through the potential's change in the film. The ions are frozen.", "program": "Our DFT code (PAW, 500 eV)", "known_error": "The permittivity was 5% too high on average, against 36 measured crystals. This inverse capacitance wasn't compared with measurements. A k-mesh twice as fine moved it by up to 0.3 m²/F on ten electrodes. VASP repeated it within 0.5 on five of the six stacks that had a value in both codes.", "warnings": ["Some of these results are doubtful; see the notes after them."], "errors_from_the_lines_bend_and_any_leak_alone": {"permittivity": 0.06, "inverse_capacitance_m2_per_F": 0.3}, "electronic_permittivity": 4.76, "inverse_interface_capacitance_m2_per_F": -1.1, "added_oxide_thickness_A": -0.4, "notes_on_the_results": {"warnings": ["The gate stack's results may be inaccurate because the permittivity varies by 1.2% near the middle of the film. Use a thicker film of one material."]}}, "bulk_crystal": {"method": "The dielectric response of the film's bulk crystal in r²SCAN+rVV10, along the film's normal, at 0 K and in a fixed cell", "program": "our DFT code", "known_error": "Against measurements, the electronic value was 5% too high on average (41 crystals). The static one was a median of 5% off (43), but up to 60% too high where a mode is soft, and over three times too high in rutile.", "pressure_at_this_lattice_GPa": -0.4, "static_permittivity": 8.62, "electronic_permittivity": 4.74}, "structure": {"about": "As relaxed above. The first 64 atoms are the film's.", "cell_in_the_plane_A": [[3.141, 0.0], [0.0, 10.175]], "symbols": "Ga N Al N N Al N Ga Ga N Al N N Al N Ga Ga N Al N N Al N Ga Ga N Al N N Al N Ga Ga N Al N N Al N Ga Ga N Al N N Al N Ga Ga N Al N N Al N Ga Ga N Al N N Al N Ga Zr N Zr N Zr N Zr N Zr N Zr N Zr N Zr N Zr N Zr N Zr N Zr N Zr N Zr N Zr N", "positions_A": "3.14 0.27 37.30; 0.00 2.06 37.50; 1.57 2.64 36.75; 1.57 4.53 36.64; 1.57 2.01 34.90; 1.57 0.13 34.82; 3.14 4.62 33.99; 3.14 2.65 33.98; 0.00 0.12 32.13; 0.00 2.08 32.11; 1.57 2.66 31.24; 1.57 4.55 31.20; 1.57 2.01 29.47; 1.57 0.12 29.43; 0.00 4.62 28.56; 0.00 2.67 28.54; 0.00 0.12 26.71; 0.00 2.08 26.68; 1.57 2.67 25.82; 1.57 4.56 25.76; 1.57 2.01 24.05; 1.57 0.12 24.00; 0.00 4.63 23.10; 0.00 2.67 23.13; 3.14 10.29 21.27; 0.00 2.08 21.29; 1.57 2.69 20.46; 1.57 4.57 20.27; 1.57 1.98 18.72; 1.57 0.11 18.56; 0.00 4.50 17.57; 0.00 2.65 17.93; 3.14 5.36 37.30; 0.00 7.15 37.50; 1.57 7.72 36.75; 1.57 9.62 36.64; 1.57 7.10 34.90; 1.57 5.22 34.82; 3.14 9.71 33.99; 3.14 7.74 33.98; 0.00 5.21 32.12; 0.00 7.17 32.11; 1.57 7.75 31.24; 1.57 9.64 31.20; 1.57 7.10 29.47; 1.57 5.21 29.43; 0.00 9.71 28.56; 0.00 7.75 28.53; 0.00 5.21 26.70; 0.00 7.17 26.68; 1.57 7.75 25.81; 1.57 9.64 25.77; 1.57 7.10 24.04; 1.57 5.21 23.98; 0.00 9.71 23.13; 0.00 7.75 23.11; 3.14 5.22 21.22; 0.00 7.17 21.26; 1.57 7.74 20.38; 1.57 9.63 20.33; 1.57 7.10 18.63; 1.57 5.20 18.42; 0.00 9.87 17.62; 0.00 7.83 17.65; 0.00 7.19 6.18; 1.57 5.49 6.00; 1.57 5.49 8.36; 0.00 7.19 8.33; 0.00 7.20 10.59; 1.57 5.48 10.61; 1.57 5.43 12.84; 0.00 7.20 12.85; 0.00 7.06 15.05; 1.57 5.49 15.09; 0.00 3.80 6.18; 1.57 2.10 6.00; 1.57 2.10 8.36; 0.00 3.80 8.33; 0.00 3.77 10.62; 1.57 2.08 10.69; 1.57 2.07 13.01; 0.00 3.76 12.96; 0.00 3.87 15.28; 1.57 2.02 15.31; 0.00 0.41 6.18; 1.57 8.89 6.00; 1.57 8.88 8.36; 0.00 0.40 8.33; 0.00 0.42 10.59; 1.57 8.90 10.63; 1.57 8.93 12.91; 0.00 0.41 12.95; 3.14 0.28 15.46; 1.57 8.91 15.06"}, "run_times": ["structure search with the learned potential PET-MAD and D3 (94 atoms): 126 s on 16 vCPUs (AMD EPYC).", "r²SCAN+rVV10 relaxation of the stack in our DFT code (94 atoms): 200 s on 16 vCPUs (AMD EPYC).", "r²SCAN+rVV10 gating of the stack with frozen ions in our DFT code (94 atoms): 345 s on 16 vCPUs (AMD EPYC).", "r²SCAN+rVV10 gating of the stack with relaxed ions in our DFT code (94 atoms): 2,258 s on 16 vCPUs (Intel Xeon).", "r²SCAN+rVV10 dielectric response of the bulk crystal in our DFT code (8 atoms): 27 s on 16 vCPUs (AMD EPYC)."]}